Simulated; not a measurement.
{"formula": "K2Yb2BiSb", "space_group": "P4mm", "property": "orbital make-up of the electronic states", "method": {"name": "r²SCAN+rVV10, with Löwdin's projections of the states", "program": "our DFT code", "known_error": "In our tests on 61 crystals, our DFT code and VASP agreed within 0.05 eV on a centre and 1 point on a share nine times in ten, but another choice of orbitals often changes a share by 10 to 60% of itself, and typically moves a centre by 0.1 eV, or by 0.3 for an early metal's d and 0.7 for a metal's p."}, "notes": ["Our DFT code projects the states on free atoms' orbitals, made orthogonal by Löwdin's method, and our own script averages over energy, so counts and shares are approximate.", "A shell's centre is the mean energy of the middle 80% of its filled states, over all its element's atoms, and its marks are the means around their 10% and 90% points. Its count includes its share of the bonds, so a formally empty shell has one too.", "Energies are from the valence-band top, and states are counted down to −12 eV, or −17 for K 3p, Yb 5d, Bi 6s, Bi 6p, Sb 5s and Sb 5p. A shell may have gaps between its marks, so its centre is a mean and needn't be a level. Weight in a distant band can pull a mark far out, and the centre too.", "The shares of the highest filled and the lowest empty state are means over any states that are degenerate with them. Those within 0.3 eV can differ, since a flatter band nearby can outweigh that state.", "The rest of the states lies in shells that aren't named, such as most elements' outer s, or in no orbital, as between the atoms. At the lowest empty state it is so large that the named shells are a poor description. Most metals' empty p shells aren't projected on, so their neighbours' counts and shares take in part of that weight.", "The d shell of Yb is wide enough to take in part of the neighbours' states, so its weight in the filled states can be too high.", "These states are calculated without spin–orbit coupling, which would split Bi 6p, Sb 5p and Yb 4f, and could mix or swap the make-up of the band edges.", "The remaining notes are on the crystal's structure and ground state.", "r²SCAN binds trivalent Yb too weakly, by about 0.6 eV for each Yb atom beyond its usual error, and divalent YbCl₂ by 0.4, in our tests against measurement.", "r²SCAN puts ytterbium's filled 4f states too high, so the real gap may be much wider than r²SCAN's.", "With spin–orbit coupling a gap in r²SCAN+rVV10 is usually too narrow, so it needn't be nearer the real one than the gap without."], "values": {"filled_shells": {"K 3p": {"electrons_per_atom": 6.0, "centre_eV": -15.83, "lower_mark_eV": -15.9, "upper_mark_eV": -15.8}, "Yb 5d": {"electrons_per_atom": 1.5, "centre_eV": null, "lower_mark_eV": null, "upper_mark_eV": -1.5}, "Yb 4f": {"electrons_per_atom": 13.9, "centre_eV": -0.06, "lower_mark_eV": -0.1, "upper_mark_eV": 0.0}, "Bi 6s": {"electrons_per_atom": 1.6, "centre_eV": -10.82, "lower_mark_eV": -10.9, "upper_mark_eV": -10.3}, "Bi 6p": {"electrons_per_atom": 4.1, "centre_eV": -2.19, "lower_mark_eV": -3.4, "upper_mark_eV": -1.7}, "Sb 5s": {"electrons_per_atom": 1.5, "centre_eV": -9.27, "lower_mark_eV": -9.4, "upper_mark_eV": -8.5}, "Sb 5p": {"electrons_per_atom": 4.1, "centre_eV": -2.33, "lower_mark_eV": -3.4, "upper_mark_eV": -1.8}}, "shares_within_0.3_eV_of_the_valence_band_top_percent": {"Yb 4f": 99, "Yb 5d": 1}, "shares_within_0.3_eV_of_the_conduction_band_bottom_percent": {"Yb 5d": 59, "Yb 4f": 5, "Bi 6s": 1, "Bi 6p": 1, "Sb 5p": 1, "Sb 5s": 1, "the rest": 32}, "shares_of_the_highest_filled_state_percent": {"Yb 4f": 100}, "shares_of_the_lowest_empty_state_percent": {"Yb 5d": 57, "Bi 6s": 2, "the rest": 41}}, "structure": {"cell": {"a": 5.226, "c": 8.397}, "sites": [["K", "1a", 0, 0, 0], ["K", "1b", 0.5, 0.5, 0.2685], ["Yb", "2c", 0.5, 0, 0.6396], ["Bi", "1a", 0, 0, 0.4239], ["Sb", "1b", 0.5, 0.5, 0.8438]], "relaxed_in": "r²SCAN+rVV10", "starting_structure": "a calculated one from the Open Quantum Materials Database"}, "ground_state": {"method": "r²SCAN+rVV10", "program": "our DFT code", "energy_above_hull_meV_per_atom": 26, "magnetic_order": "none"}, "notes_on_the_results": {"notes": ["Part of Yb 5d lies far down, among the s bands, which pull its lower mark down to −10.1 eV, and can pull its centre too, which comes out at −3.44 eV, so neither is given as a value.", "The highest energy at which K 3p holds most of the states is −15.76 eV, and the next band begins 4.75 eV above that.", "The remaining notes are on the crystal's structure and ground state.", "Spin–orbit coupling takes the ground state's density of states at the Fermi level from 0.00 to 11.52 per eV per atom."]}, "run_times": {"this_property": ["Our DFT code, r²SCAN+rVV10 single point with density of states (6 atoms, 144 k-points, 847-point k-mesh for the density of states): 34 s on 16 vCPUs (Intel Xeon)."]}}